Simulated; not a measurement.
{"formula": "PtRhSe4", "space_group": "P2/m", "property": "Bader charges", "method": {"name": "r²SCAN+rVV10, with Bader's analysis of the density", "program": "our DFT code", "known_error": "In our tests on over 100 crystals, our DFT code's and VASP's mean charges of an element differed by 0.01 e in the median, and by about 0.3 e at most, in perchlorates, where our DFT code's match a calculation with all the electrons."}, "notes": ["Sites are numbered by element in the order of the structure's list, and are given only where an element's atoms differ by 0.05 e or more.", "A Bader charge is not an oxidation state: in a salt it's usually smaller, and in an alloy it also counts how the atoms share the space.", "Our own script averages the atoms' charges, and gives any maximum of the density on a bond between two like atoms of a non-metal or metalloid to those atoms.", "Electrons between the atoms, as in an electride, count as an atom's unless the density has a maximum there.", "The values leave out spin–orbit coupling."], "values": {"mean_charges_e": {"Pt": 0.13, "Rh": 0.31, "Se": -0.11}, "charges_of_unlike_sites_e": {"Se1": -0.14, "Se2": -0.08}, "mean_basin_volumes_Å3": {"Pt": 17.9, "Rh": 15.4, "Se": 21.5}}, "structure": {"cell": {"a": 5.016, "b": 3.705, "c": 6.426, "beta": 90.06}, "sites": [["Pt", "1a", 0, 0, 0], ["Rh", "1f", 0, 0.5, 0.5], ["Se", "2m", 0.2554, 0, 0.663], ["Se", "2n", 0.2556, 0.5, 0.171]], "relaxed_in": "r²SCAN+rVV10", "starting_structure": "a calculated one from the Alexandria database"}, "ground_state": {"method": "r²SCAN+rVV10", "program": "our DFT code", "energy_above_hull_meV_per_atom": 18, "magnetic_order": "none"}, "run_times": {"this_property": ["Our DFT code, r²SCAN+rVV10 single point with Bader charges (6 atoms, 700 k-points): 12 s on 16 vCPUs (AMD EPYC)."]}}